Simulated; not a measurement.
{"film": "amorphous In–Zn oxide (In:Zn = 2:1)", "defect": "one H in an oxygen vacancy", "series": "Single H atoms in oxygen vacancies in amorphous In–Zn oxide (In:Zn = 2:1), from site to site", "method": "Plane-wave PAW DFT in our DFT code, at the one k-point (¼, ¼, ¼) and at the film's own fixed lattice. r²SCAN found the structures, with the middle of a smooth cutoff at 330 eV in the searches and then at 540 eV. HSE06, DD-PBE0 and HISS are single points at those structures, at 510 eV. DD-PBE0 has 1/ε∞ = 0.246 of exact exchange, by the film's calculated ε∞, and HISS is a double range-separated hybrid. An even number of electrons was relaxed without spin, and then tested for a lower magnetic state in r²SCAN, but in the hybrids only at saddles with a narrow gap. \"HSE06, relaxed\" is no single point, but has each structure converged again in HSE06. At each charge DFT relaxed starting structures about the site, and for a full shell that stayed there a learned potential proposed more. The lowest form at the site was taken, which needn't be the lowest in the cell. Where hops were searched, it then settled, step by step, into any lower minimum that it reaches with its electrons kept, either over less than 0.2 eV or, if that minimum is no hop away, by a way no higher than its lowest hop. Values are for the settled form unless they say otherwise. Only forms with the H on metal were searched, and a hydroxyl beside trapped electrons may lie lower. Further electrons count as the defect's if a metal within 4.2 Å of the H has a good share of them, so their trap may be a new bond beside it. Some starts at −1 moved metals or an O by 1 to 3 Å to make room for one, and how fast such a form arises is unknown. The learned potential followed up only the first round of those starts, and only where that gave a new or lower form. A formation energy has the Fermi level at the conduction edge, counts O from ½O₂ and H from ½H₂ at rest, and has Kumagai and Oba's correction for a charge's images. A level (q/q′) is the Fermi level at which those charges tie. Levels are counted from the same method's conduction edge in the perfect cell, with its atoms at rest, so a negative one is in the gap and a positive one in the band. That edge is at Γ, from a 2×2×2 mesh. Electrons that spread over more than a quarter of the atoms are the band's, and give no value. Atoms' shares and charges, lengths and harmonic wavenumbers are r²SCAN's. A free energy adds the ideal gas and three modes for each atom that comes or goes, and no other change in the film's vibrations or edges. To see whether the glass itself had relaxed, each full shell's form was undone, with any missing O put back in the best of up to 25 holes. A form one hop away wasn't, and may include such a gain. It's the end of one of the lowest few hops, and others may end lower. In, Ga and Zn count as bonded to O within 2.65, 2.35 and 2.5 Å, and to H within 2.45, 2.2 and 2.25. A bond to O is broken or made if it passes that by 0.15 Å on both sides. Coordinates are in Å from the O, the vacant site, the H or the middle of two H.", "film's_making": "The film is modelled by 8 cubic, periodic and stoichiometric cells of 168 atoms, with no surface and no hydrogen of their own. A learned potential cooled each from a melt, at 30 K/ps from 1,900 to 700 K, at no pressure. Most compositions were cooled more slowly, but those like this one then tend to crystallise. r²SCAN relaxed the cells to zero pressure, though a cube keeps a shear stress of about 1 GPa, and aged them: it put a vacancy (neutral, and +2) or a proton at each O, or a hydride beside each metal atom, relaxed, undid that and relaxed again, and kept any form that was over 0.04 eV lower with no O–O or metal–metal bond. A wider search can still find lower ones. A sputtered or ALD film isn't made so, and its structure may differ.", "known_errors": "At 34 sites r²SCAN's search was repeated with twice the effort and another seed. Of their 60 forms, 49 kept their energy within 0.05 eV. Seven came out lower, by up to 0.4 eV (about 30% of r²SCAN's gap), and four higher, by up to 0.75. Forms in five compositions were relaxed again in cells eight times as large, in r²SCAN at the lower cutoff and with no new search. Some bare vacancies then gave their electrons to the band, and fell by 0.4 to 1.5 eV (30% of r²SCAN's gap or more), so the small cell can hold forms that a film wouldn't. They were all three neutral ones whose filled level lay within 0.3 eV of the conduction edge, three of 13 from there to 0.7, and seven of nine at +1 within 0.6, but none of 13 deeper forms. With electrons kept at the defect, 39 levels moved by 0.05 eV (root mean square; 4% of that gap), and 81 formation energies by 0.06, but 20 others, in which more than five atoms move over 0.5 Å, by 0.18 (15%). At the same structures, 16 r²SCAN levels differed in VASP by 0.04 eV, and 40 formation energies by 0.07 (root mean squares; 3 and 5% of the gap). From each method's conduction edge, 29 levels lay on average 0.57 eV higher in r²SCAN than in the RPA with G₀W₀'s edge, and 0.40 higher in HSE06 (19 and 14% of G₀W₀'s gap). DD-PBE0's and HISS's differed from the RPA's by 2 and 5% of it (root mean squares), though their gaps are 17% wider. Those tests were made before starts that rearrange the film were added at −1. With about twice the starts, that form's energy then stayed within 0.05 eV at 11 of 16 sites, fell at two, by up to 0.7 eV (about half of r²SCAN's gap), and rose at three, by up to 0.5. In cells eight times as large, 20 forms with two electrons trapped beside one H were relaxed again too. Five of the nine whose filled level lay over r²SCAN's conduction edge or within 0.3 eV of it gave them to the band, but none of 11 deeper ones. With their electrons kept, their levels moved by 0.05 eV (root mean square; 3% of r²SCAN's gap). ", "lab_check": "We found no measured thermodynamic level or formation energy of this defect in an amorphous film, so those and their trends with composition are unchecked. In crystalline ZnO, r²SCAN makes H on an O site a shallow donor, as is observed. Five of hydrogen's harmonic wavenumbers in crystalline ZnO and In₂O₃ were 5.3% from measured ones in r²SCAN (root mean square, with the stretches' anharmonicity taken out), which just misses our bar of 5%. This defect's two were 8% low and 5% high. HSE06's gap of amorphous InGaZnO₄ is 21% under measured ones, and DD-PBE0's and HISS's are 8 to 9% over.", "cell": {"atoms": "In48 Zn24 O96", "side_Å": 13.02, "film's_density_g/cm³": 6.48}, "site": "cell 4, site 144 (In3Zn), an O that was chosen at random, apart from its cell's others", "that_O_in_the_perfect_film": {"its_metals_(and_how_many_O_each_has)": "Zn at 1.98 Å (4 O), In at 2.12 Å (6 O), In at 2.12 Å (5 O), In at 2.59 Å (6 O)", "Bader_charge_e": -1.29, "electron's_potential_energy_over_the_mean_at_O_eV": 0.22, "atoms_within_3.5_Å_xyz": "O 0.00 0.00 0.00; Zn -1.16 1.58 0.28; In 0.72 -0.01 -1.99; In 1.37 0.03 1.62; In -0.60 -2.51 0.14; O 0.35 -1.95 1.89; O 0.81 -2.19 -1.62; O -0.39 1.96 2.13; O -2.85 0.79 -0.23; O 2.70 0.60 -1.41; O 0.13 2.05 -2.53; O -1.11 -0.58 -3.02; O 2.87 -1.48 0.94; O -0.56 3.41 -0.17; O 2.58 1.80 1.48"}, "cell's_gap_eV": {"r²SCAN": 0.88, "HSE06": 1.9, "DD-PBE0": 2.55, "HISS": 2.79, "HSE06, relaxed": 1.97}, "calculated_static_permittivity_in_the_correction": 14.2, "charges": [{"charge": "+1", "starting_structures": "28", "hydrogen_is": "H on metal", "hydrogen": [{"nearest_O_Å": 2.599, "its_metals": "Zn at 1.93 Å (3 O), In at 1.97 Å (5 O), In at 2.04 Å (5 O)", "Bader_charge_e": -0.49}], "from_the_chosen_site_Å": 0.57, "film's_change": {"furthest_move": "O by 1.43 Å", "move_over_0.5_Å": "3 O and 1 Zn", "bonds_broken": "1 In–O and 3 Zn–O", "bonds_made": "1 In–O and 1 Zn–O"}, "atoms_within_3.5_Å_xyz": "H 0.00 0.00 0.00; Zn -1.47 1.23 0.25; In 0.37 -0.40 -1.90; In 1.02 -0.27 1.75; O -0.65 1.42 2.08; O 2.39 0.24 -1.37; O -0.16 -2.16 1.84; O 0.35 -2.49 -1.39; O -2.87 0.02 -0.01; O -0.23 1.63 -2.41; O 2.31 1.41 1.54; O -0.90 3.03 -0.09; O 2.48 -1.81 1.05; In -1.10 -3.12 0.25; O -1.47 -0.96 -2.97; In 0.80 3.01 1.51", "H's_wavenumbers_cm⁻¹": [1241, 908, 666], "formation_energy_eV": {"r²SCAN": 2.4, "HSE06": 2.43, "DD-PBE0": 2.72, "HISS": 2.99, "HSE06, relaxed": 2.49}, "of_which_the_images'_correction_in_r²SCAN_eV": 0.1, "to_add_for_a_free_energy_eV": {"for its O, against 0.2 bar of O₂": {"100 °C": -0.38}, "for its H, against 0.05 bar of H₂": {"100 °C": 0.29}, "note": "Those two gases can't be in equilibrium together. In H₂, water sets a far lower potential for O, which wasn't calculated."}}, {"charge": "0", "starting_structures": "3, of which 2 gave electrons to the conduction band", "hydrogen_is": "H on metal", "hydrogen": [{"nearest_O_Å": 2.592, "its_metals": "In at 1.90 Å (4 O), Zn at 2.00 Å (3 O), In at 2.13 Å (5 O)", "Bader_charge_e": -0.47}], "trapped_electrons": {"of_the_highest_filled_level": "In with 4 O has 26% (and gains 0.51 e), In with 4 O has 6% (and gains 0.14 e)", "closest_of_those_metals": "In–In at 3.81 Å, against 3.70 in the perfect film"}, "from_the_chosen_site_Å": 0.54, "film's_change": {"furthest_move": "O by 2.62 Å", "move_over_0.5_Å": "9 O, 3 Zn and 3 In", "bonds_broken": "6 In–O and 4 Zn–O", "bonds_made": "7 In–O and 3 Zn–O"}, "trapped_electrons'_Kohn–Sham_level_eV": {"r²SCAN": -0.26, "HSE06": -0.79, "DD-PBE0": -1.41, "HISS": -1.36, "HSE06, relaxed": -0.8}, "formation_energy_eV": {"r²SCAN": 6.69, "HSE06": 6.67, "DD-PBE0": 6.68, "HISS": 7.08, "HSE06, relaxed": 6.67}}, {"charge": "−1", "starting_structures": "100, of which 88 gave electrons to the conduction band and 1 trapped their charge elsewhere in the film", "hydrogen_is": "H on metal", "hydrogen": [{"nearest_O_Å": 2.702, "its_metals": "In at 1.83 Å (5 O), In at 1.97 Å (5 O)", "Bader_charge_e": -0.45}], "trapped_electrons": {"of_the_highest_filled_level": "In with 4 O has 15% (and gains 0.52 e), Zn with 3 O has 13% (and gains 0.33 e), In with 5 O has 9% (and gains 0.31 e)", "closest_of_those_metals": "In–Zn at 2.87 Å, against 3.25 in the perfect film"}, "from_the_chosen_site_Å": 2.82, "film's_change": {"furthest_move": "O by 1.75 Å", "move_over_0.5_Å": "1 O", "bonds_broken": "1 In–O", "bonds_made": "2 In–O"}, "atoms_within_3.5_Å_xyz": "H 0.00 0.00 0.00; In 1.35 -1.15 0.47; In -0.81 1.29 -1.25; O -2.30 0.27 1.40; O -0.57 2.65 0.41; O 0.97 1.02 -2.35; O 0.11 -2.00 2.02; O -1.86 -0.41 -2.11; Zn -1.01 -2.08 -1.65; O 0.83 -2.42 -1.27; O 2.87 -0.42 -1.06; Zn -1.28 -0.69 2.73; O 2.36 -0.16 2.12; O -2.20 -2.48 -0.04; In -3.29 -0.55 -0.31; In 1.64 -1.11 -2.78", "H's_wavenumbers_cm⁻¹": [1581, 774, 577], "trapped_electrons'_Kohn–Sham_level_eV": {"r²SCAN": 0.05, "HSE06": -0.41, "DD-PBE0": -1.02, "HISS": -0.82, "HSE06, relaxed": -0.52}, "formation_energy_eV": {"r²SCAN": 4.21, "HSE06": 3.97, "DD-PBE0": 3.69, "HISS": 4.1, "HSE06, relaxed": 3.93}, "of_which_the_images'_correction_in_r²SCAN_eV": 0.07, "to_add_for_a_free_energy_eV": {"for its O, against 0.2 bar of O₂": {"100 °C": -0.38}, "for its H, against 0.05 bar of H₂": {"100 °C": 0.3}, "note": "Those two gases can't be in equilibrium together. In H₂, water sets a far lower potential for O, which wasn't calculated."}}], "level_(+1/−1)_from_the_conduction_edge_eV": {"r²SCAN": 0.9, "HSE06": 0.77, "DD-PBE0": 0.49, "HISS": 0.56, "HSE06, relaxed": 0.72}, "stable_charge_at_the_conduction_edge,_before_any_hop": {"r²SCAN": "+1", "HSE06": "+1", "DD-PBE0": "+1", "HISS": "+1", "HSE06, relaxed": "+1"}, "those_methods_agree_on_it": true, "formation_energy_of_this_site's_vacancy_with_no_H,_before_any_settling_elsewhere,_by_charge_eV": {"+2": {"r²SCAN": 2.45, "HSE06": 2.7, "DD-PBE0": 3.27, "HISS": 3.73, "HSE06, relaxed": 2.76}, "0": {"r²SCAN": 4.5, "HSE06": 4.29, "DD-PBE0": 4.3, "HISS": 4.78, "HSE06, relaxed": 4.27}}, "energy_of_filling_it_from_H₂,_for_each_H,_with_electrons_at_the_conduction_edge_eV": {"from charge 0 to +1": {"r²SCAN": -2.1, "HSE06": -1.85, "DD-PBE0": -1.58, "HISS": -1.79, "HSE06, relaxed": -1.78}, "from charge +2 to +1": {"r²SCAN": -0.05, "HSE06": -0.26, "DD-PBE0": -0.55, "HISS": -0.75, "HSE06, relaxed": -0.27}}, "notes": ["At charge 0, in r²SCAN, the highest filled level lies over the conduction edge or within 0.6 eV of it, so in a larger cell the band may take its electrons.", "At charge 0, the form given is a separate and much higher structure, and not the lowest charge's form with one electron fewer, so no level is taken from it.", "At charge −1, in r²SCAN, the highest filled level lies over the conduction edge or within 0.3 eV of it, so in a larger cell the band may take its electrons."], "note_on_the_runs": "A run of rough relaxations has up to four, with the time of all and the steps of the longest.", "run_times": ["rough r²SCAN relaxations of a search, in our DFT code, 42 runs (168 atoms): 55 to 4,180 s each on 4 vCPUs (AMD EPYC, AMD EPYC 9755, Intel Xeon).", "relaxations with a learned potential, and not DFT (168 atoms): 6 s on one shared H100.", "rough r²SCAN relaxations of a search, in our DFT code, 8 runs (168 atoms): 38 to 550 s each on 8 vCPUs (AMD EPYC).", "r²SCAN relaxation and single point, in our DFT code, 6 runs (168 atoms): 150 to 453 s each on 8 vCPUs (AMD EPYC, AMD EPYC 9755).", "single points in HSE06, DD-PBE0, HISS, with the search for lower states, in our DFT code, 2 runs (168 atoms): 38 to 42 s each on one H200.", "HSE06 relaxation and single point, in our DFT code, 2 runs (168 atoms): 23 to 25 s each on one H200.", "r²SCAN force constants by finite differences, in our DFT code, 3 runs (168 atoms): 161 to 385 s each on 8 vCPUs (AMD EPYC, AMD EPYC 9755).", "single points in HSE06, DD-PBE0, HISS, with the search for lower states, in our DFT code, 2 runs (168 atoms): 48 to 101 s each on one H100.", "HSE06 relaxation and single point, in our DFT code, 2 runs (168 atoms): 28 to 57 s each on one H100.", "the molecule O₂ in each method, in our DFT code (2 atoms): 246 s on 8 vCPUs (AMD EPYC).", "the molecule H₂ in each method, in our DFT code (2 atoms): 141 s on 8 vCPUs (AMD EPYC).", "single points in r²SCAN, HSE06, DD-PBE0, HISS, with the search for lower states, in our DFT code (168 atoms): 123 s on one H200.", "single points in HSE06, with the search for lower states, in our DFT code (168 atoms): 38 s on one H200."]}